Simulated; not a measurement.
{"series": "H replaced by I (1/4 for each (1×1) cell), on H-ended (100) faces of the class: group IV", "what_changes": "the material, and with it the slab's cell and thickness", "about": "These values are gathered from the members' own records, and the series may have further members that aren't given here. A pair of members is compared in the methods that have both. The methods disagree on it if two put it in opposite orders, each by more than any stated margin, and it's otherwise too close to tell if one is within that margin. Signs are counted likewise. A percentage is null where the mean size is within the margin. Agreement between methods doesn't show that they're right.", "quantities": [{"quantity": "the mean energy of H(surface) + HI(g) → I(surface) + H₂(g), in eV", "methods_and_checks": ["r²SCAN+rVV10, on the lowest structures that a search on learned potentials and DFT's relaxations found. A mean or a change counts from the starting surface. RPBE, rev-vdW-DF2 and HSE06 are single points on the r²SCAN+rVV10 structures and lattice, and of those only rev-vdW-DF2 has dispersion. The cell keeps the untreated lattice, so a modified layer can be strained. Energies have no zero-point, thermal or spin–orbit terms, and none is a barrier. Against measurements, r²SCAN+rVV10 overbound atoms on metals by a mean 12% of their bonds (28% for halogens), where RPBE erred by 5%, and its shifts of levels were off by 38%. Both missed our marks. No binding energy was checked on a semiconductor."], "members": [{"member": "Ge(100)-(2×1), with one H on each dimer atom, at 1.6 per nm²", "note": "The added atoms lie on the surface, and break none of its back bonds.", "r²SCAN+rVV10": -1.02, "RPBE": -0.8, "rev-vdW-DF2": -1.05, "HSE06": -0.8}, {"member": "Si(100)-(2×1), with one H on each dimer atom, at 1.7 per nm²", "note": "The added atoms lie on the surface, and break none of its back bonds.", "r²SCAN+rVV10": -0.96, "RPBE": -0.68, "rev-vdW-DF2": -0.96, "HSE06": -0.73}, {"member": "Si₀.₅Ge₀.₅(100)-(2×1), with one H on each dimer atom, at 1.6 per nm²", "note": "The added atoms lie on the surface, and break none of its back bonds.", "r²SCAN+rVV10": -1.0, "RPBE": -0.76, "rev-vdW-DF2": -1.02, "HSE06": -0.78}, {"member": "diamond(100)-(2×1), with one H on each dimer atom, at 4.0 per nm²", "note": "The added atoms lie on the surface, and break none of its back bonds.", "r²SCAN+rVV10": 0.53, "RPBE": 1.04, "rev-vdW-DF2": 0.48, "HSE06": 0.94}], "agreement": {"margin": 0.03, "all methods": {"on_each_member's_sign": {"agree": 4, "disagree": 0}, "on_each_pair's_order": {"agree": 5, "disagree": 0, "too_close_to_tell": 1}}, "RPBE against r²SCAN+rVV10": {"on_each_member's_sign": {"agree": 4, "disagree": 0}, "on_each_pair's_order": {"agree": 5, "disagree": 0, "too_close_to_tell": 1}, "mean_difference": 0.312, "mean_absolute_difference_as_percent_of_the_mean_size": 35.6, "mean_absolute_difference_in_changes_between_members_as_percent_of_their_mean_size": 19.4}, "rev-vdW-DF2 against r²SCAN+rVV10": {"on_each_member's_sign": {"agree": 4, "disagree": 0}, "on_each_pair's_order": {"agree": 5, "disagree": 0, "too_close_to_tell": 1}, "mean_difference": -0.025, "mean_absolute_difference_as_percent_of_the_mean_size": 2.8, "mean_absolute_difference_in_changes_between_members_as_percent_of_their_mean_size": 3.4}, "HSE06 against r²SCAN+rVV10": {"on_each_member's_sign": {"agree": 4, "disagree": 0}, "on_each_pair's_order": {"agree": 5, "disagree": 0, "too_close_to_tell": 1}, "mean_difference": 0.27, "mean_absolute_difference_as_percent_of_the_mean_size": 30.8, "mean_absolute_difference_in_changes_between_members_as_percent_of_their_mean_size": 12.4}}}, {"quantity": "the rise of the vacuum level over the slab's inside, in eV", "methods_and_checks": ["r²SCAN+rVV10, on the lowest structures that a search on learned potentials and DFT's relaxations found. A mean or a change counts from the starting surface. RPBE, rev-vdW-DF2 and HSE06 are single points on the r²SCAN+rVV10 structures and lattice, and of those only rev-vdW-DF2 has dispersion. The cell keeps the untreated lattice, so a modified layer can be strained. Energies have no zero-point, thermal or spin–orbit terms, and none is a barrier. Against measurements, r²SCAN+rVV10 overbound atoms on metals by a mean 12% of their bonds (28% for halogens), where RPBE erred by 5%, and its shifts of levels were off by 38%. Both missed our marks. No binding energy was checked on a semiconductor."], "members": [{"member": "Ge(100)-(2×1), with one H on each dimer atom, at 1.6 per nm²", "r²SCAN+rVV10": 0.49, "RPBE": 0.46, "rev-vdW-DF2": 0.45, "HSE06": 0.52}, {"member": "Si(100)-(2×1), with one H on each dimer atom, at 1.7 per nm²", "r²SCAN+rVV10": 0.35, "RPBE": 0.32, "rev-vdW-DF2": 0.32, "HSE06": 0.38}, {"member": "Si₀.₅Ge₀.₅(100)-(2×1), with one H on each dimer atom, at 1.6 per nm²", "r²SCAN+rVV10": 0.53, "RPBE": 0.5, "rev-vdW-DF2": 0.49, "HSE06": 0.56}, {"member": "diamond(100)-(2×1), with one H on each dimer atom, at 4.0 per nm²", "r²SCAN+rVV10": 1.5, "RPBE": 1.44, "rev-vdW-DF2": 1.36, "HSE06": 1.49}], "agreement": {"margin": 0.03, "all methods": {"on_each_member's_sign": {"agree": 4, "disagree": 0}, "on_each_pair's_order": {"agree": 6, "disagree": 0}}, "RPBE against r²SCAN+rVV10": {"on_each_member's_sign": {"agree": 4, "disagree": 0}, "on_each_pair's_order": {"agree": 6, "disagree": 0}, "mean_difference": -0.0375, "mean_absolute_difference_as_percent_of_the_mean_size": 5.2, "mean_absolute_difference_in_changes_between_members_as_percent_of_their_mean_size": 2.6}, "rev-vdW-DF2 against r²SCAN+rVV10": {"on_each_member's_sign": {"agree": 4, "disagree": 0}, "on_each_pair's_order": {"agree": 6, "disagree": 0}, "mean_difference": -0.0625, "mean_absolute_difference_as_percent_of_the_mean_size": 8.7, "mean_absolute_difference_in_changes_between_members_as_percent_of_their_mean_size": 9.5}, "HSE06 against r²SCAN+rVV10": {"on_each_member's_sign": {"agree": 4, "disagree": 0}, "on_each_pair's_order": {"agree": 6, "disagree": 0}, "mean_difference": 0.02, "mean_absolute_difference_as_percent_of_the_mean_size": 3.5, "mean_absolute_difference_in_changes_between_members_as_percent_of_their_mean_size": 3.4}}}]}